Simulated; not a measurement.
{"property": "adsorption energy", "adsorbate": "RuO4", "adsorbate_name": "ruthenium tetroxide", "adsorbate_formula": "O4Ru", "surface": "bare Rh(111)", "series": ["Adsorption of compounds of Ru on bare Rh(111), changing the ligands", "Adsorption of RuO4 on the close-packed faces of bare metals, changing the metal"], "definition": "The energy of the slab with one adsorbate, less those of the relaxed clean slab and the free adsorbate, so that a negative one means binding. It has no zero-point, thermal or spin–orbit term.", "method": "Plane-wave PAW DFT, with a dipole correction and Gaussian smearing of 0.2 eV, extrapolated to none. r²SCAN+rVV10 relaxed the slabs at a cutoff of 570 eV with a shifted 2×2 mesh, and their energies are single points with a Γ-centred 3×3 mesh. rev-vdW-DF2 and vdW-DF2 each relaxed the lowest structure and its references again, with no search of its own (so a looser form may be lower in it) and with the slab scaled to its own lattice, at 510 eV (570 for vdW-DF2). The free adsorbate is in a box, at Γ with 0.01 eV of smearing. The DFT code's cutoffs are the middle of a smooth edge, and its single points have its search for lower electronic states. The slab's runs have no spin, though r²SCAN+rVV10 would lower the clean one's free energy at this smearing by 0.10 eV by making it magnetic, which is probably an artefact.", "slab": "The slab was cut from the bulk crystal, with 4 atomic layers. The lowest 2 are held at the bulk's places. Its cell has 64 Rh, and one adsorbate on one side, which is 1.01 per nm².", "search": "The learned potential PET-MAD with D3 and another learned potential proposed poses from 208 starts and 48 further moves. DFT took a few steps in 13 trials, and went on to relax 6. The search was for the whole molecule, and didn't look for its reactions, whose products may lie much lower. Starts were put in contact, so a barrier may lie between the gas and a structure here.", "known_errors": "Against 16 measured energies of NH₃ and small organic molecules on Cu, Ag, Au and Pt, r²SCAN+rVV10 failed our check. It missed them by 0.22 eV on average (31% of their mean), always binding too strongly, and changes between like cases by 0.22 eV (42%). The other methods' errors in the energies were 11% in rev-vdW-DF2, 34% in vdW-DF2 and 55% in RPBE (4 cases). None of those adsorbates had Ru. Against the RPA on its own structures, on Cu, Ru, Mo and TiN, r²SCAN+rVV10 bound molecules more strongly by 0.42 eV on average (44%, in 38 cases), and atoms and radicals by 0.45 eV (12%, in 17). rev-vdW-DF2 did so by 21% and 13%. In 70 random cases, two searches that were at least as thorough as this one differed by over 0.05 eV in five (by up to 1.2 eV, or about 50%), and in a sixth only one of them found a minimum with the molecule whole. So a lower structure is missed in a few per cent or more. In 25 cases, 1.3 to 2 times the area moved the energy by 0.02 eV on average (1%), and 0.19 at most. On ten metallic faces two more held layers moved CO's and O's energies by 0.06 eV on average (2%), and by 0.13 at most.", "doubts": ["Some of these results are doubtful; see the notes after them."], "adsorption_energy_eV": {"r²SCAN+rVV10": -3.56, "rev-vdW-DF2": -2.86, "vdW-DF2": -2.2}, "agreement": "The 3 functionals agree on the sign. They span 1.36 eV, or 38% of r²SCAN+rVV10's value.", "lower_product_from_another_start": {"about": "So in r²SCAN+rVV10 the whole adsorbate is at best metastable. The barrier to this wasn't calculated and may be high, and other products may lie lower.", "binding": "It is split into O3Ru (bonded to the surface's Rh) and O (bonded to the surface's Rh). Within the adsorbate 1 Ru–O bond opened.", "energy_from_the_same_zero_eV": {"r²SCAN+rVV10": -4.09, "rev-vdW-DF2": -3.48, "vdW-DF2": -2.96}}, "in_r²SCAN+rVV10": {"geometry": {"about": "A bond here is a distance within 0.4 Å of the sum of two covalent radii, or 0.3 Å with H.", "binding": "Its Ru is bonded to 1 Rh of the surface; 2 of its O are each bonded to 2 Rh of the surface; 1 of its O is bonded to 3 Rh of the surface.", "bonds_to_the_surface": {"adsorbate Ru (which had bonds to 4 O) to surface Rh": {"ang": [2.4], "bond_index_ICOBI": [0.58]}, "adsorbate O (which had bonds to 1 Ru) to surface Rh": {"ang": [2.02, 2.02, 2.04, 2.04, 2.06, 2.06, 2.35], "bond_index_ICOBI": [0.43, 0.43, 0.38, 0.38, 0.35, 0.35, 0.15]}}, "height_of_its_lowest_O_over_the_outermost_Rh_ang": 1.49, "its_most_changed_bonds_free_and_adsorbed_ang": {"Ru–O": [[1.682, 2.054], [1.682, 1.989], [1.682, 1.989], [1.682, 1.66]]}, "largest_move_in_the_slab_but_for_H_ang": {"Rh": 0.16}, "shortest_distance_to_its_periodic_images_ang": 6.88}, "parts_of_the_energy_eV": {"straining_the_slab": 0.47, "straining_the_adsorbate": 7.23, "joining_the_two_in_those_shapes": -11.26}, "rVV10's_term_within_the_whole_eV": -0.59, "bader_charges_e": {"net_on_the_adsorbate's_atoms": -1.58, "at_its_closest_bonds_before_and_after": {"adsorbate Ru (which had bonds to 4 O)": [2.42, 1.59], "adsorbate O (which had bonds to 1 Ru)": [-0.61, -0.84], "surface Rh": [-0.06, -0.04]}}, "dipole_of_the_free_adsorbate_debye": 0.0, "work_function_clean_and_covered_eV": [5.23, 5.66], "d_band_centre_of_the_clean_site_from_the_fermi_level_eV": {"Rh": -1.91}, "vibrations": {"about": "Harmonic and unscaled. The slab is fixed but for atoms bonded to the adsorbate (unless 6.5 or more times as heavy as their partner), so some modes are partly the slab's. The zero-point change is with all of it fixed. The adsorbed list has only modes with over 12% of their kinetic energy on the adsorbate. Modes against the surface are rough, and those under 100 cm⁻¹ aren't listed.", "free_per_cm": [987, 986, 986, 966, 363, 363, 363, 336, 336], "adsorbed_per_cm": [969, 490, 471, 467, 456, 416, 383, 381, 311, 290, 247, 198, 186, 183, 181, 177, 167, 165, 161, 152, 145, 139, 102], "change_of_zero_point_energy_on_adsorption_eV": -0.03}, "other_relaxed_structures": [{"binding": "2 of its O are each bonded to 1 Rh of the surface; 1 of its O is bonded to 2 Rh of the surface.", "closest_bonds": ["adsorbate O (which had bonds to 1 Ru) to surface Rh, 1.92 Å", "adsorbate O (which had bonds to 1 Ru) to surface Rh, 1.95 Å"], "energy_from_the_same_zero_eV": -3.48}, {"binding": "3 of its O are each bonded to 1 Rh of the surface.", "closest_bonds": ["adsorbate O (which had bonds to 1 Ru) to surface Rh, 1.95 Å", "adsorbate O (which had bonds to 1 Ru) to surface Rh, 1.95 Å"], "energy_from_the_same_zero_eV": -3.46}, {"binding": "Its Ru is bonded to 1 Rh of the surface; 3 of its O are each bonded to 3 Rh of the surface.", "closest_bonds": ["adsorbate Ru (which had bonds to 4 O) to surface Rh, 2.74 Å", "adsorbate O (which had bonds to 1 Ru) to surface Rh, 2.08 Å"], "energy_from_the_same_zero_eV": -3.38}], "structure": {"about": "In Å, from the slab's nearest atom, with z along the outward normal.", "cell_ang": [[10.714, 0.0, 0.0], [-5.357, 9.279, 0.0], [0.0, 0.0, 23.0]], "adsorbate": ["Ru 2.68 -0.91 2.02", "O 2.67 -2.87 1.41", "O 2.68 -0.03 3.43", "O 4.59 -1.10 1.52", "O 0.76 -1.09 1.52"], "nearest_atoms_of_the_slab": ["Rh 0.00 0.00 0.00", "Rh 5.34 0.00 -0.01", "Rh 4.11 -2.38 0.01", "Rh 1.25 -2.37 0.01", "Rh 2.68 -4.70 -0.07", "Rh 2.67 0.14 -0.13", "Rh -1.38 -2.36 -0.11", "Rh 6.74 -2.37 -0.11", "Rh -0.03 -4.69 -0.12", "Rh 5.39 -4.69 -0.11", "Rh 1.32 2.35 -0.11", "Rh 4.02 2.35 -0.11", "Rh 5.34 -1.57 -2.24", "Rh 0.02 -1.57 -2.24", "Rh 2.68 -1.56 -2.26"]}}, "as_the_other_functionals_relaxed_it": {"rev-vdW-DF2": {"lattice_longer_by_percent": 0.6, "bond_from_its_Ru_to_Rh_ang": 2.41}, "vdW-DF2": {"lattice_longer_by_percent": 4.3, "binding": "Its Ru is bonded to 1 Rh of the surface; 3 of its O are each bonded to 2 Rh of the surface.", "bond_from_its_Ru_to_Rh_ang": 2.5}}, "orbital_levels_from_the_vacuum_eV": {"about": "An empty level within 1.2 eV of the vacuum is left out.", "r²SCAN+rVV10": {"free_adsorbate": {"highest_filled": -9.23, "lowest_empty": -5.73}}}, "notes_on_the_results": {"doubts": ["It counts as whole, but has 3 Ru–O bonds stretched by over 18%, and so has gone part of the way to a reaction."]}, "runs_below": "They are those on the slab with its adsorbate, and any that ran out of memory. The references' had like inputs, and are left out with their warnings. The first steps were stopped after six on purpose, which the DFT code can call a failure.", "run_times": ["relaxations with a learned potential, and not DFT (69 atoms): 9 s on one shared H100.", "search for poses with the learned potential PET-MAD-S 1.6.0 and D3 (69 atoms): 783 s on 16 vCPUs (AMD EPYC).", "r²SCAN+rVV10 first steps from several poses in the DFT code, 4 runs (69 atoms): 473 to 2,003 s each on 8 vCPUs (AMD EPYC, Intel Xeon).", "r²SCAN+rVV10 relaxation, 2 runs (69 atoms): 112 to 167 s each on 8 vCPUs (AMD EPYC).", "r²SCAN+rVV10 forces at displaced structures, for vibrations, in the DFT code (69 atoms): 5,866 s on 8 vCPUs (Intel Xeon).", "r²SCAN+rVV10 single point, 5 runs (69 atoms): 301 to 877 s each on 8 vCPUs (AMD EPYC, Intel Xeon).", "rev-vdW-DF2 relaxation, 2 runs (69 atoms): 112 to 126 s each on 8 vCPUs (AMD EPYC).", "rev-vdW-DF2 single point, 2 runs (69 atoms): 89 to 271 s each on 8 vCPUs (AMD EPYC, Intel Xeon).", "vdW-DF2 relaxation, 2 runs (69 atoms): 147 to 156 s each on 8 vCPUs (AMD EPYC).", "vdW-DF2 single point, 2 runs (69 atoms): 101 to 255 s each on 8 vCPUs (AMD EPYC, Intel Xeon)."]}